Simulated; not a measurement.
{"formula": "C12H16Cu3N16O2", "space_group": "C2/m", "property": "magnetic ordering temperature, exchange couplings and magnons", "method": {"name": "r²SCAN+rVV10 fit to collinear orders' energies, with a classical Monte Carlo", "program": "The DFT code and UppASD 6.0.2", "known_error": "Our tests had too few crystals with such spins to give its error."}, "notes": ["The couplings are from the energies of collinear orders, with the relaxed crystal held. 10 runs were made, in cells of up to 98 atoms. The k-meshes have 20 to 24 points.", "The Curie–Weiss temperature is much rougher than an ordering temperature, and can have the wrong sign where couplings compete.", "With the same couplings, quantum spins S would have mean-field and Curie–Weiss temperatures (S + 1)/S times as large as these classical ones.", "An element's sites are numbered as they come in the structure.", "The remaining notes are on the crystal's structure and ground state.", "Without a U, the gap in r²SCAN+rVV10 of a compound with moments on an open d shell can be several times too narrow.", "r²SCAN+rVV10 can choose the wrong magnetic order, or give one to a crystal that really has none."], "caution": "Some of these results are doubtful; see the notes after them.", "values": {"neel_temperature_K": null}, "structure": {"cell": {"a": 7.525, "b": 17.185, "c": 7.655, "beta": 110.91}, "sites": [["Cu", "2a", 0, 0, 0], ["Cu", "4h", 0, 0.2693, 0.5], ["C", "8j", 0.0242, 0.1389, 0.7694], ["C", "8j", 0.1899, 0.4324, 0.2334], ["C", "8j", 0.2349, 0.1385, 0.8351], ["O", "4i", 0.266, 0, 0.8504], ["N", "8j", 0.0846, 0.0853, 0.19], ["N", "8j", 0.0865, 0.1923, 0.3441], ["N", "8j", 0.2328, 0.3295, 0.6306], ["N", "8j", 0.2344, 0.3939, 0.7221], ["H", "8j", 0.0363, 0.4283, 0.2], ["H", "8j", 0.2054, 0.3598, 0.012], ["H", "8j", 0.2184, 0.3094, 0.2181], ["H", "8j", 0.2566, 0.4373, 0.3863]], "relaxed_in": "r²SCAN+rVV10", "starting_structure": "a measured one from the Crystallography Open Database"}, "ground_state": {"method": "r²SCAN+rVV10", "program": "dft", "energy_above_hull_meV_per_atom": 281, "magnetic_order": "antiferromagnetic"}, "notes_on_the_results": {"notes": ["The fit is too poor for any of the figures below to be given as a value. Such a misfit comes from couplings of more than two spins, from orbitals that are filled differently in different orders, or from longer couplings than could be fitted.", "They are fitted to E = −Σ J e·e over pairs of unit vectors, so a positive J favours parallel spins. There are 4 couplings, out to 9.4 Å, which take in those of longer bonds. Of the couplings, 3 are too small to tell from none, and taken as none. The fit misses the energies by 0.48 meV per spin, where those energies span 1.2 meV per spin. The spins are Cu1 1.0 μB, by the orders' net moments.", "The chief couplings in meV, each with the first atom's number of such neighbours and how their spins lie: Cu1–Cu1 −0.24 (2 at 8.61 Å, opposed).", "All of one atom's couplings add up to: Cu1 +0.48 meV. In such a sum each counts as positive where it favours this order. In the model, parallel spins lie 0.48 meV per spin above this order, with the structure held.", "In the model this order is stable against every small turn, so no spiral, canting or other order lies lower.", "In a classical Monte Carlo (UppASD) it orders at 0.06 K, against 1.8 K in mean field. Its couplings of over a twentieth of the strongest join the spins only into chains. The Monte Carlo's figure then rests on what little holds the order together, and on the shape of the sample that was simulated, so it isn't given as a value. Whether and where the real crystal orders would also depend on quantum fluctuations and on the anisotropy, which is left out. The Curie–Weiss temperature is −1.8 K for these classical spins.", "Magnons, by UppASD's linear spin-wave theory without anisotropy: their band is 0.95 meV wide, and long waves travel at 1.2 km/s in the fastest direction. The long waves' speed in the slowest direction couldn't be settled. But the long waves depend too much on distant couplings for that to be given as a value.", "The remaining notes are on the crystal's structure and ground state.", "The spins lie 7.5 Å or more apart and hardly couple, so they would be paramagnetic at all but the lowest temperatures."]}, "run_times": {"this_property": ["r²SCAN+rVV10 single point, 10 runs (98 atoms, spin-polarised): from 31 s to 44 s (both of those: 24 k-points) on 16 vCPUs (AMD EPYC), summing to 6.2 min.", "UppASD, classical Heisenberg Monte Carlo temperature scan with the model's ground state and spin waves (2 spins and 2 couplings per cell, supercells of some thousands of spins): 31 s on 16 vCPUs (AMD EPYC).", "Together these used 1.8 vCPU-hours."]}}